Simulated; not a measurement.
{"formula": "CsTiF4", "space_group": "P4/nmm", "property": "Bader charges", "method": {"name": "r²SCAN+U (U = 1.4 eV on Ti), with Bader's analysis of the density", "program": "our DFT code", "known_error": "In our tests on over 100 crystals, our DFT code's and VASP's mean charges of an element differed by 0.01 e in the median, and by about 0.3 e at most, in perchlorates, where our DFT code's match a calculation with all the electrons."}, "notes": ["A Bader charge is not an oxidation state: in a salt it's usually smaller, and in an alloy it also counts how the atoms share the space.", "Our own script averages the atoms' charges, and gives any maximum of the density on a bond between two like atoms of a non-metal or metalloid to those atoms.", "The remaining notes are on the crystal's structure and ground state.", "In our tests on five chlorides and bromides, the gap in r²SCAN with a U was up to 1.5 eV too narrow. We have tested no fluoride, whose gap may be several eV too narrow.", "r²SCAN+U can choose the wrong magnetic order, or give one to a crystal that really has none.", "A U can give moments to a compound with one d electron that really has none, as it does the metal SrVO₃, and VO₂, whose ions really pair."], "values": {"mean_charges_e": {"Cs": 0.94, "Ti": 2.21, "F": -0.79}, "mean_basin_volumes_Å3": {"Cs": 33.3, "Ti": 8.1, "F": 15.4}}, "structure": {"origin_choice": 2, "cell": {"a": 7.994, "c": 6.478}, "sites": [["Cs", "2a", 0.75, 0.25, 0], ["Cs", "2c", 0.25, 0.25, 0.0618], ["Ti", "4e", 0, 0, 0.5], ["F", "8i", 0.25, 0.5047, 0.4389], ["F", "8j", 0.0369, 0.0369, 0.7848]], "relaxed_in": "r²SCAN+U (U = 1.4 eV on Ti)", "starting_structure": "a measured one from the Crystallography Open Database"}, "ground_state": {"method": "r²SCAN+U", "program": "our DFT code", "energy_above_hull_meV_per_atom": 0, "magnetic_order": "antiferromagnetic"}, "run_times": {"this_property": ["Our DFT code, r²SCAN+U single point with Bader charges (24 atoms, 96 k-points, spin-polarised): 34 s on 16 vCPUs (AMD EPYC)."]}}